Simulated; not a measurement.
{"formula": "TaIr2Cu", "space_group": "I4/mmm", "property": "Bader charges", "method": {"name": "r²SCAN, with Bader's analysis of the density", "program": "our DFT code", "known_error": "In our tests on over 100 crystals, our DFT code's and VASP's mean charges of an element differed by 0.01 e in the median, and by about 0.3 e at most, in perchlorates, where our DFT code's match a calculation with all the electrons."}, "notes": ["A Bader charge is not an oxidation state: in a salt it's usually smaller, and in an alloy it also counts how the atoms share the space.", "Our own script averages the atoms' charges, and gives any maximum of the density on a bond between two like atoms of a non-metal or metalloid to those atoms.", "Electrons between the atoms, as in an electride, count as an atom's unless the density has a maximum there.", "The values leave out spin–orbit coupling."], "structure": {"cell": {"a": 4.009, "c": 7.19}, "sites": [["Ta", "2a", 0, 0, 0], ["Ir", "4d", 0, 0.5, 0.25], ["Cu", "2b", 0, 0, 0.5]], "relaxed_in": "r²SCAN", "starting_structure": "a calculated one from the Alexandria database"}, "values": {"mean_charges_e": {"Ta": 1.7, "Ir": -0.92, "Cu": 0.14}, "mean_basin_volumes_Å3": {"Ta": 11.7, "Ir": 17.8, "Cu": 10.6}}, "ground_state": {"method": "r²SCAN", "program": "our DFT code", "energy_above_hull_meV_per_atom": 44, "magnetic_order": "none"}, "run_times": {"this_property": ["Our DFT code, r²SCAN single point with Bader charges (4 atoms, 3,888 k-points): 26 s on 4 vCPUs (AMD EPYC)."]}}